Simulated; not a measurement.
{"formula": "LaC", "space_group": "C2/m", "property": "plasma frequency and Fermi velocity", "method": {"name": "r²SCAN", "program": "The DFT code and BoltzTraP2 26.3.1", "known_error": "In our tests on 28 metals, its plasma frequencies missed the measured ones by 13% in the median and were mostly too high, most of all in the magnets Fe and FeSn, at 1.7 and 2.6 times the measured."}, "notes": ["BoltzTraP2 interpolated the bands from 5670 irreducible k-points. The sums over the Fermi surface are at 300 K, without spin–orbit coupling. The plasma frequency is Drude's, unscreened. All electrons are taken to have one mean free path λ, which isn't calculated. Correlations that make electrons heavier are left out."], "caution": "The crystal's structure or ground state is in some doubt; see the notes after the results.", "structure": {"cell": {"a": 8.59, "b": 4.077, "c": 5.817, "beta": 127.37}, "sites": [["La", "4i", 0.2486, 0, 0.2485], ["C", "4i", 0.026, 0, 0.4078]], "relaxed_in": "r²SCAN", "starting_structure": "a calculated one from the Alexandria database"}, "values": {"plasma_frequency_eV": 2.66, "rms_fermi_velocity_1e5_m_per_s": 3.68, "resistivity_times_mean_free_path_1e-16_ohm_m2": 27.1, "lowest_plasma_frequency_eV": 2.4, "highest_plasma_frequency_eV": 3.12, "resistivity_times_mean_free_path_along_best_axis_1e-16_ohm_m2": 21.3, "resistivity_times_mean_free_path_along_worst_axis_1e-16_ohm_m2": 31.7}, "ground_state": {"method": "r²SCAN", "program": "dft", "energy_above_hull_meV_per_atom": 41, "magnetic_order": "none"}, "notes_on_the_results": {"notes": ["The plasma frequency is 3.12 eV at 3° from c, 2.41 along b and 2.40 at 3° from the normal to the bc plane, with a root mean square of 2.66. On their own k-mesh, these sums have 0.41 states per eV and atom at the Fermi level.", "The resistivity times λ is 21.3 × 10⁻¹⁶ Ω m² at 3° from c, 31.2 at 3° from the normal to the bc plane and 31.7 along b, with a harmonic mean of 27.1.", "The remaining notes are on the crystal's structure and ground state.", "The crystal lies 41 meV per atom above another structure of this formula, one from Alexandria in space group P-1."]}, "run_times": {"this_property": ["r²SCAN single point with band energies, 4 runs (4 atoms, 560 k-points): from 15 s (bands at 280 k-points) to 27 s (bands at 320 k-points) on 4 vCPUs (Intel Xeon), summing to 82 s.", "r²SCAN single point with band energies, 4 runs (4 atoms, 560 k-points): from 3 s (bands at 690 k-points) to 8 s (bands at 2,835 k-points) on 16 vCPUs (AMD EPYC), summing to 25 s.", "BoltzTraP2, band interpolation and Boltzmann transport, 3 runs (4 atoms, 4 bands): from 4 s (280 irreducible k-points) to 14 s (1,876 irreducible k-points) on 4 vCPUs (AMD EPYC), summing to 23 s.", "BoltzTraP2, band interpolation and Boltzmann transport (4 atoms, 4 bands, 5,670 irreducible k-points): 66 s on 32 vCPUs (AMD EPYC).", "Together these used 49 vCPU-minutes."]}}